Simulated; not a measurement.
{"formula": "Ti4TaIr5", "space_group": "P4/mmm", "property": "Mössbauer parameters", "of": {"nucleus": "193Ir"}, "method": {"name": "r²SCAN", "program": "dft", "known_error": "These runs use's own PAW data, which differ from the ground state's."}, "notes": ["Spin–orbit coupling is left out, which can move the gradients at and beside Ta and Ir. In our tests it moved some heavy elements' by next to nothing, and Bi's in Bi₂Se₃ by over half."], "caution": "Some of these results are doubtful; see the notes after them.", "values": {"sites": {"Ir1": {"isomer_shift_mm_per_s": 1.33, "quadrupole_splitting_mm_per_s": 1.77, "Vzz_1e21_V_per_m2": 11.4, "asymmetry": 0, "Vzz_axis": "along c"}, "Ir2": {"isomer_shift_mm_per_s": 1.09, "quadrupole_splitting_mm_per_s": -0.07}, "Ir3": {"isomer_shift_mm_per_s": 1.34, "quadrupole_splitting_mm_per_s": 1.25, "Vzz_1e21_V_per_m2": 8.1, "asymmetry": 0, "Vzz_axis": "along c"}}, "mean_isomer_shift_mm_per_s": 1.24}, "structure": {"cell": {"a": 2.916, "c": 17.699}, "sites": [["Ti", "2g", 0, 0, 0.2045], ["Ti", "2g", 0, 0, 0.4011], ["Ta", "1a", 0, 0, 0], ["Ir", "1d", 0.5, 0.5, 0.5], ["Ir", "2h", 0.5, 0.5, 0.11], ["Ir", "2h", 0.5, 0.5, 0.3005]], "relaxed_in": "r²SCAN", "starting_structure": "a calculated one from the Alexandria database"}, "ground_state": {"method": "r²SCAN", "program": "dft", "energy_above_hull_meV_per_atom": 33, "magnetic_order": "none"}, "notes_on_the_results": {"notes": ["The parameters are for atoms at rest. Velocities are for the γ ray of 73 keV. The splitting has the sign of eQVzz, for the ground level's tabulated quadrupole moment Q of +751 mb (Stone, IAEA, INDC(NDS)-0833, 2021). A site's number counts its element's sites in the structure's order.", "At Ir2, a coarser mesh of k-points changes the quadrupole splitting by 0.05 mm/s.", "So its gradient, in 10²¹ V/m², isn't given as a value: Vzz = −0.48 along c and η = 0.", "By Löwdin's projections in the DFT code, Ir1's d orbitals hold 8.00 electrons, and dxy + dx²−y² − (dxz + dyz)/2 − dz² is −0.10, with z along the axis of Vzz; Ir2's d orbitals hold 7.95 electrons, and dxy + dx²−y² − (dxz + dyz)/2 − dz² is −0.06, with z along the axis of Vzz; Ir3's d orbitals hold 7.99 electrons, and dxy + dx²−y² − (dxz + dyz)/2 − dz² is −0.08, with z along the axis of Vzz. These counts move charge from anions to cations, so they compare only between sites with like neighbours, and to about 0.03 electron. A positive imbalance makes Vzz more positive, but uneven p orbitals, which aren't counted, often outweigh it.", "The isomer shift is against Ir metal, from the density at the nucleus by a straight line that is fitted to the measured shifts of 7 sites. So few sites make the known error itself unsure, and five of them are complex ions, which we calculated in salts of our own choice."]}, "run_times": {"this_property": ["r²SCAN single point with electric field gradients (10 atoms, 2,646 k-points): 2.4 min on 4 vCPUs (Intel Xeon).", "r²SCAN single point with electric field gradients on a coarser k-mesh as a check (10 atoms, 1,296 k-points): 52 s on 4 vCPUs (Intel Xeon).", "r²SCAN single point (10 atoms, 576 k-points): 23 s on 4 vCPUs (AMD EPYC).", "Together these used 15 vCPU-minutes."]}}